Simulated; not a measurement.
{"material": "HfO2 with Ba on 6.25% of the cation sites and Mo on 6.25% of the cation sites, stress-free", "series": ["Fluorite oxides with 2 Ba on cation sites and 2 Mo on cation sites, in a cell of 32 formula units, stress-free: the host changes", "HfO2 with 2 X on cation sites and 2 Mo on cation sites, in a cell of 32 formula units, stress-free: the element X changes", "HfO2 with n Ba on cation sites and n Mo on cation sites, in a cell of 32 formula units, stress-free: the number n changes"], "method": "Plane-wave PAW DFT in our DFT code, with static nuclei, in a neutral periodic cell of 32 formula units, Hf28Ba2Mo2O64. Structures were searched with the learned potential PET-MAD, which also proposed the steps, and relaxed on r²SCAN+rVV10's forces at the k-point (¼, ¼, ¼). Values in r²SCAN, PBEsol and LDA are each relaxed again in that functional, on its own lattice, and HSE06's are single points on the r²SCAN+rVV10 structures. Energies, gaps and charges are taken on four k-points that include Γ, after a search for lower electronic states, which also tries spin in the main method, and in the others if the gap is narrow. A gap is between the last filled and the first empty level there, a defect's included. The smooth cutoff is centred at 570 eV, or 510 eV in HSE06. The cell's edges are free and its angles held. The polar phase's long axis is a, its polar and spacer layers alternate along b, and its polar axis is c. Space groups are those of the pure oxides. The starting state was tested for a plateau by relaxing its atoms further, towards 0.001 eV/Å, and then its cell if they moved, and any fall of over 0.5 meV per formula unit was kept. The reversed states and any minimum on a route weren't tested so. The cations are in one fixed quasi-random arrangement. VASP 6.6.1 repeated the r²SCAN+rVV10 points at (¼, ¼, ¼) and 600 eV. Coordinations are Hoppe's effective ones, with their weighted bond lengths. The dopants' and vacancies' sites aren't searched again in the reversed state, so it can differ in energy. Uniform reversal is a climbing elastic band on which the rows of anions along c are held in step, as is the ions' net shift along a and b. The atoms are otherwise free. A barrier is its top over the starting state. That top wasn't tested for a second unstable direction, so a lower way may lie beside it. The polarisation is half the charge that a reversal moves along c, by Berry phases. Those phases, and the images' and the reversed state's energies, are at (¼, ¼, ¼). The steepest slope is the field along c at which the band's own path would run downhill throughout. Nothing is relaxed in a field, so it only estimates the intrinsic coercive field. Real films switch by nuclei and moving walls, at lower fields. The free path holds no atoms, and its barrier depends on the cell's size. It was searched with PET-MAD, on which its way between the saddles rests. The other methods have only the saddle that is highest in the main one.", "known_errors": ["The checks against measurements give mean differences, for r²SCAN+rVV10 unless another method is named. Our marks were set beforehand. A value's is in brackets, and changes between compositions or stresses have to be within 50% of their size, with 80% going the right way.", "The polarisation by the tetragonal route, against spontaneous ones inferred from Y-doped HfO2 films: 12% off on 3 values (mark 20%). This met our marks.", "That polarisation, against √3 times the remanent one of (111) HfO2 films with Ce, Y or Zr: 2.1 times as large on 5 values (mark 20%); the changes are 46% off; 2 of 2 go the right way. This missed our marks. A remanent value counts only the part of a film that is polar and switches.", "The steepest slope of a uniform reversal's energy against its polarisation, on the route where it's least, against the coercive fields along c of (111) HfO2 films with Ce, Y or Zr: 7.7 times as large on 5 values (mark 50%). This missed our marks. Films switch by nuclei and moving walls.", "Barriers have no measured values. Other dopants weren't checked, nor the effects of vacancies or strain.", "VASP's r²SCAN+rVV10 differs by 4% on 22 barriers (of 74 meV per formula unit on average).", "In undoped crystals, on 24 barriers (of 106 meV per formula unit on average), the differences from the RPA are 5% for r²SCAN+rVV10, 7% for r²SCAN, 5% for PBEsol, 9% for LDA and 12% for HSE06.", "The free path is searched twice, the second time harder, and the lower sound one is kept. ", "Our DFT code warns that the Berry phases' mesh is coarse, but 2×2×4 k-points changed 15 polarisations by 0.3% at most.", "Another quasi-random arrangement of the dopants changed 48 uniform barriers by 11% on average, and 37 meV per formula unit at most."], "doubts": ["Some of these results are doubtful; see the notes after them."], "starting_state": {"r²SCAN+rVV10": {"a_b_c_A": [5.274, 5.078, 5.103], "volume_per_cation_site_A3": 34.17, "by_element": {"Ba": {"coordination": 7.0, "bond_A": 2.503, "bader_charge_e": 1.55}, "Hf": {"coordination": 6.5, "bond_A": 2.129, "bader_charge_e": 2.73}, "Mo": {"coordination": 5.5, "bond_A": 1.935, "bader_charge_e": 2.83}, "O": {"coordination": 3.1, "bond_A": 2.11, "bader_charge_e": -1.33}}, "mean_anion_shifts_from_fluorite_A": {"tetragonal_along_a": 0.354, "polar_along_c": 0.264, "antipolar_along_c": 0.257}}, "gap_eV": {"r²SCAN+rVV10": 2.0, "HSE06": 2.97}}, "uniform_reversal": {"by the tetragonal structure": {"motion": "The threefold oxygens go back through their fluorite sites, and the same layers end polar.", "barrier_meV_per_formula_unit": {"r²SCAN+rVV10": 16.0, "PBEsol": 15.9, "LDA": 22.3, "HSE06": 3.4, "r²SCAN+rVV10 in VASP": 19.2}, "HSE06_along_the_band": {"about": "The r²SCAN+rVV10 top is image 3, where the start is 0. HSE06 was run on each inner image whose r²SCAN+rVV10 energy over the start is positive and exceeds 80% of HSE06's at that top, and its highest counts as its top. Its own path wasn't relaxed.", "energy_by_image_meV_per_formula_unit": {"1": -3.3, "2": 1.3, "3": 3.4, "4": -3.1, "8": -1.7, "9": 0.9, "10": -7.4}}, "polarisation_uC_per_cm2": {"r²SCAN+rVV10": 48.5, "PBEsol": 48.7, "LDA": 52.9}, "steepest_slope_as_a_field_there_and_back_MV_per_cm": {"r²SCAN+rVV10": [9.9, 10.9], "PBEsol": [9.6, 11.1], "LDA": [10.6, 11.7]}, "reversed_state's_energy_meV_per_formula_unit": {"r²SCAN+rVV10": -15.8, "PBEsol": -14.6, "LDA": -14.2}, "r²SCAN+rVV10": {"tetragonal_minimum": "a distorted one, in which only 50% of the Hf and Zr that could have eight bonds keep them", "anions'_mean_travel_against_the_cations_A": 0.531, "effective_charge_of_an_anion_over_that_travel_e": -1.95, "images": {"charge_switched_uC_per_cm2": [0.0, 8.4, 15.9, 23.5, 36.1, 44.2, 48.9, 55.6, 64.0, 70.4, 81.0, 89.4, 97.0], "energy_meV_per_formula_unit": [0.0, 5.0, 12.8, 15.9, 8.1, -6.9, -15.6, -6.3, 9.6, 14.1, 6.0, -8.9, -15.8], "largest_force_left_eV_per_A": 0.07}}, "top": {"r²SCAN+rVV10": {"a_b_c_A": [5.307, 5.109, 5.102], "volume_per_cation_site_A3": 34.59, "by_element": {"Ba": {"coordination": 7.6, "bond_A": 2.544, "bader_charge_e": 1.55}, "Hf": {"coordination": 6.1, "bond_A": 2.117, "bader_charge_e": 2.73}, "Mo": {"coordination": 4.4, "bond_A": 1.839, "bader_charge_e": 2.83}, "O": {"coordination": 2.8, "bond_A": 2.09, "bader_charge_e": -1.33}}, "mean_anion_shifts_from_fluorite_A": {"tetragonal_along_a": 0.337, "polar_along_c": 0.135, "antipolar_along_c": 0.136}}, "gap_eV": {"r²SCAN+rVV10": 2.37, "HSE06": 3.38}}}, "with the layers changing roles": {"motion": "The spacer layers turn polar as the polar ones turn into spacers. Halfway is the Pbcn structure, or the tetragonal one where the antipolar shift vanishes.", "barrier_meV_per_formula_unit": {"r²SCAN+rVV10": 23.2, "r²SCAN": 15.3, "PBEsol": 23.4, "LDA": 32.4, "HSE06": 8.9, "r²SCAN+rVV10 in VASP": 26.9}, "HSE06_along_the_band": {"about": "The r²SCAN+rVV10 top is image 12, where the start is 0. HSE06 was run on each inner image whose r²SCAN+rVV10 energy over the start is positive and exceeds 80% of HSE06's at that top, and its highest counts as its top. Its own path wasn't relaxed.", "energy_by_image_meV_per_formula_unit": {"3": -0.4, "4": 1.9, "5": 2.4, "6": 2.2, "7": 2.4, "8": 2.6, "9": 1.5, "10": 3.9, "11": 6.6, "12": 8.9, "13": 8.3, "14": 4.2}}, "polarisation_uC_per_cm2": {"r²SCAN+rVV10": 50.6, "r²SCAN": 44.2, "PBEsol": 50.7, "LDA": 54.6}, "steepest_slope_as_a_field_there_and_back_MV_per_cm": {"r²SCAN+rVV10": [4.7, 8.9], "r²SCAN": [3.4, 6.5], "PBEsol": [4.7, 8.9], "LDA": [7.0, 11.7]}, "reversed_state's_energy_meV_per_formula_unit": {"r²SCAN+rVV10": -9.8, "r²SCAN": -7.9, "PBEsol": -8.6, "LDA": -8.2}, "antipolar_shift_near_halfway_A": {"r²SCAN+rVV10": 0.08, "r²SCAN": 0.08, "PBEsol": 0.07, "LDA": 0.04}, "r²SCAN+rVV10": {"anions'_mean_travel_against_the_cations_A": 0.548, "effective_charge_of_an_anion_over_that_travel_e": -1.97, "images": {"charge_switched_uC_per_cm2": [0.0, 6.2, 10.2, 14.9, 19.9, 26.7, 29.9, 35.0, 38.2, 45.6, 54.1, 61.2, 68.9, 76.4, 83.4, 89.9, 95.8, 101.1], "energy_meV_per_formula_unit": [0.0, 2.5, 5.8, 10.6, 13.7, 15.1, 15.2, 15.3, 12.8, 11.9, 15.9, 20.7, 23.0, 21.6, 15.9, 5.4, -5.3, -9.8], "largest_force_left_eV_per_A": 0.07}}, "top": {"r²SCAN+rVV10": {"a_b_c_A": [5.317, 5.117, 5.099], "volume_per_cation_site_A3": 34.68, "by_element": {"Ba": {"coordination": 7.6, "bond_A": 2.548, "bader_charge_e": 1.55}, "Hf": {"coordination": 6.1, "bond_A": 2.112, "bader_charge_e": 2.73}, "Mo": {"coordination": 4.5, "bond_A": 1.856, "bader_charge_e": 2.83}, "O": {"coordination": 2.8, "bond_A": 2.088, "bader_charge_e": -1.33}}, "mean_anion_shifts_from_fluorite_A": {"tetragonal_along_a": 0.336, "polar_along_c": -0.107, "antipolar_along_c": 0.136}}, "gap_eV": {"r²SCAN+rVV10": 2.25, "HSE06": 3.25}}}, "across the cation planes": {"motion": "The threefold oxygens go on through a plane of cations, by the Pbcm structure. That moves charge the opposite way to the other two routes.", "barrier_meV_per_formula_unit": {"r²SCAN+rVV10": 126.5, "PBEsol": 127.4, "LDA": 124.3, "HSE06": 152.5, "r²SCAN+rVV10 in VASP": 128.5}, "polarisation_uC_per_cm2": {"r²SCAN+rVV10": 70.1, "r²SCAN": 85.2, "PBEsol": 70.1, "LDA": 68.4}, "steepest_slope_as_a_field_there_and_back_MV_per_cm": {"r²SCAN+rVV10": [15.8, 14.4], "PBEsol": [16.1, 15.1], "LDA": [16.2, 15.7]}, "reversed_state's_energy_meV_per_formula_unit": {"r²SCAN+rVV10": 5.2, "r²SCAN": 0.1, "PBEsol": 4.4, "LDA": 4.0}, "no_field": "In r²SCAN the band takes another way, or is too irregular for one.", "r²SCAN+rVV10": {"anions'_mean_travel_against_the_cations_A": 0.737, "effective_charge_of_an_anion_over_that_travel_e": -2.03, "images": {"charge_switched_uC_per_cm2": [0.0, 8.2, 18.5, 32.5, 50.9, 73.0, 90.5, 106.5, 120.4, 131.7, 140.2], "energy_meV_per_formula_unit": [0.0, 7.7, 36.1, 81.8, 114.9, 126.1, 114.8, 83.3, 42.8, 13.1, 5.2], "largest_force_left_eV_per_A": 0.07}}, "top": {"r²SCAN+rVV10": {"a_b_c_A": [5.27, 4.987, 5.091], "volume_per_cation_site_A3": 33.45, "by_element": {"Ba": {"coordination": 7.1, "bond_A": 2.533, "bader_charge_e": 1.53}, "Hf": {"coordination": 6.2, "bond_A": 2.123, "bader_charge_e": 2.71}, "Mo": {"coordination": 5.5, "bond_A": 1.91, "bader_charge_e": 2.83}, "O": {"coordination": 2.9, "bond_A": 2.095, "bader_charge_e": -1.32}}, "mean_anion_shifts_from_fluorite_A": {"tetragonal_along_a": 0.359, "polar_along_c": 0.645, "antipolar_along_c": 0.649}}, "gap_eV": {"r²SCAN+rVV10": 1.93, "HSE06": 2.88}}}}, "easiest_uniform_route": {"r²SCAN+rVV10": "by the tetragonal structure", "PBEsol": "by the tetragonal structure", "LDA": "by the tetragonal structure", "HSE06": "by the tetragonal structure", "r²SCAN+rVV10 in VASP": "by the tetragonal structure"}, "lowest_free_path_found": {"search": "PET-MAD relaxed 14 paths, towards 3 reversed states. The one that was kept, by its r²SCAN+rVV10 top, began as the route with the layers changing roles, taken as a moving front. It has 1 high summit in PET-MAD, of which r²SCAN+rVV10 refined 1.", "barrier_meV_per_formula_unit": {"r²SCAN+rVV10": 5.8, "r²SCAN": 2.5, "PBEsol": 6.7, "LDA": 12.0, "r²SCAN+rVV10 in VASP": 7.7}, "PET-MAD": {"deepest_well_on_the_way_under_both_polar_states_meV_per_formula_unit": 9}, "r²SCAN+rVV10": {"barrier_eV_per_cell": 0.19, "barrier_over_the_lowest_uniform_one": 0.36, "rows_of_oxygen_at_the_top": {"under a fifth of the way": 1, "on their way": 5, "over four fifths of the way": 10}}, "top": {"r²SCAN+rVV10": {"a_b_c_A": [5.309, 5.078, 5.121], "volume_per_cation_site_A3": 34.52, "by_element": {"Ba": {"coordination": 7.5, "bond_A": 2.55, "bader_charge_e": 1.55}, "Hf": {"coordination": 6.3, "bond_A": 2.122, "bader_charge_e": 2.73}, "Mo": {"coordination": 5.2, "bond_A": 1.892, "bader_charge_e": 2.84}, "O": {"coordination": 3.0, "bond_A": 2.098, "bader_charge_e": -1.33}}, "mean_anion_shifts_from_fluorite_A": {"tetragonal_along_a": 0.346, "polar_along_c": -0.177, "antipolar_along_c": 0.175}}, "gap_eV": {"r²SCAN+rVV10": 2.21, "HSE06": 3.22}}}, "changes": {"from": "HfO2, stress-free", "the barrier to uniform reversal by the tetragonal structure, in meV per formula unit": {"r²SCAN+rVV10": -69.6, "PBEsol": -63.9, "LDA": -56.6, "HSE06": -76.8, "methods_agree_on_the_sign": "yes among these, but there is no value in r²SCAN"}, "the barrier to uniform reversal with the layers changing roles, in meV per formula unit": "Not compared, as the two cases' bands pass by different structures halfway.", "the barrier to uniform reversal across the cation planes, in meV per formula unit": {"r²SCAN+rVV10": -41.2, "PBEsol": -43.1, "LDA": -41.9, "HSE06": -47.6, "methods_agree_on_the_sign": "yes among these, but there is no value in r²SCAN"}, "the barrier on the lowest free path found, in meV per formula unit": {"r²SCAN+rVV10": -55.1, "r²SCAN": -62.9, "PBEsol": -53.3, "LDA": -47.7, "methods_agree_on_the_sign": "yes", "note": "The two paths lead to different reversed states, by different routes, which the methods can rank differently."}, "the polarisation that reverses by the tetragonal structure, in μC/cm²": {"r²SCAN+rVV10": -5.4, "PBEsol": -5.7, "LDA": -4.0, "methods_agree_on_the_sign": "yes among these, but there is no value in r²SCAN"}, "the polarisation that reverses across the cation planes, in μC/cm²": {"r²SCAN+rVV10": 1.9, "r²SCAN": 15.9, "PBEsol": 2.4, "LDA": 1.0, "methods_agree_on_the_sign": "yes"}}, "r²SCAN+rVV10_structure_at_the_top_by_the_tetragonal_structure": {"cell_A": [[10.613, 0.0, 0.0], [0.0, 10.219, 0.0], [0.0, 0.0, 10.205]], "fractional_positions": {"Ba": "0.0063 0.0006 0.0134; 0.5028 0.4969 0.5051", "Hf": "0.0063 0.0005 0.5127; 0.9949 0.2442 0.2644; 0.9946 0.2454 0.7533; 0.9953 0.5010 0.0082; 0.0020 0.4988 0.5092; 0.9946 0.7443 0.2638; 0.9888 0.7433 0.7544; 0.2420 0.0056 0.2559; 0.2404 0.0060 0.7559; 0.2614 0.2430 0.0007; 0.2651 0.2305 0.5084; 0.2289 0.5035 0.7674; 0.2646 0.7500 0.0182; 0.2568 0.7553 0.5080; 0.5105 0.0148 0.0134; 0.5074 0.9954 0.5061; 0.5098 0.2501 0.2587; 0.4860 0.2465 0.7636; 0.5062 0.5136 0.0051; 0.5082 0.7547 0.2507; 0.7399 0.0152 0.2578; 0.7486 0.9995 0.7647; 0.7593 0.2543 0.0004; 0.7633 0.2362 0.5107; 0.7383 0.5093 0.2500; 0.7465 0.4985 0.7565; 0.7685 0.7555 0.0091; 0.7638 0.7413 0.4998", "Mo": "0.2223 0.4980 0.2623; 0.4939 0.7485 0.7616", "O": "0.1556 0.1538 0.1522; 0.1080 0.1349 0.3918; 0.1433 0.1276 0.6333; 0.1295 0.1589 0.8755; 0.0674 0.4048 0.1759; 0.1676 0.3933 0.4016; 0.0868 0.3902 0.6565; 0.1629 0.4021 0.9249; 0.1584 0.6163 0.1389; 0.0984 0.6302 0.3887; 0.1527 0.6341 0.6356; 0.0924 0.6363 0.8894; 0.1229 0.8570 0.1737; 0.1679 0.8965 0.4176; 0.0826 0.8898 0.6650; 0.1887 0.8801 0.8974; 0.3983 0.1466 0.1321; 0.3567 0.0745 0.3953; 0.3991 0.1267 0.6289; 0.3632 0.1009 0.8865; 0.3132 0.3945 0.1616; 0.3988 0.3144 0.3976; 0.3307 0.3624 0.6686; 0.4173 0.3494 0.9251; 0.4124 0.6502 0.1175; 0.3271 0.6070 0.3549; 0.3968 0.6517 0.6546; 0.3490 0.6060 0.8889; 0.3560 0.8936 0.1366; 0.4251 0.8257 0.4165; 0.3382 0.8805 0.6436; 0.4299 0.8437 0.8982; 0.6412 0.1432 0.1248; 0.6037 0.1228 0.3765; 0.6511 0.1085 0.6225; 0.6056 0.1419 0.8800; 0.5639 0.4170 0.1742; 0.6791 0.3634 0.3843; 0.6053 0.3710 0.6877; 0.6664 0.4134 0.9292; 0.6509 0.6383 0.1166; 0.6286 0.6497 0.3631; 0.6586 0.6417 0.6429; 0.5924 0.6479 0.8728; 0.5912 0.9071 0.1707; 0.6682 0.8957 0.4217; 0.5749 0.8803 0.6812; 0.6655 0.9082 0.9295; 0.8720 0.1431 0.1544; 0.8588 0.0999 0.3967; 0.9004 0.1174 0.6372; 0.8492 0.1324 0.8728; 0.8343 0.3862 0.1327; 0.9242 0.3445 0.4133; 0.8423 0.3649 0.6441; 0.9132 0.3642 0.8921; 0.9025 0.6324 0.1317; 0.8589 0.5976 0.3860; 0.8996 0.6148 0.6353; 0.8466 0.6098 0.8911; 0.8405 0.8663 0.1647; 0.9237 0.8451 0.4139; 0.8304 0.8667 0.6422; 0.8875 0.8529 0.8770"}}, "notes_on_the_results": {"doubts": ["In r²SCAN, the reversed state of the route by the tetragonal structure relaxed to a structure nearer to the Pbcn phase. It ended 0.24 Å rms from the pure Pbcn phase, with 3 atoms over 0.7 Å from its sites, and 8% of the way to the monoclinic phase.", "In r²SCAN the band across the cation planes settled on another way than in r²SCAN+rVV10, so its top (143.4 meV per formula unit) isn't counted as this route's barrier.", "The structure found as the free path's top lies no higher than an end of its path in HSE06 (-4.6 meV per formula unit), so it's no top there, and isn't given as a barrier.", "The free path's top lies at -0.36 eV a cell in PET-MAD and 0.18 in r²SCAN+rVV10, where an atom has moved 0.27 Å from the path. So the search is a poor guide here, and it wasn't tested that this saddle still joins the two states."]}, "run_times": ["tighter r²SCAN+rVV10 relaxations of the phases in our DFT code, 12 runs (96 atoms): 61 to 148 s each on 8 vCPUs (AMD EPYC 9755).", "one route's r²SCAN+rVV10 relaxations and elastic bands in our DFT code, with starts and steps from PET-MAD, 4 runs (96 atoms): 1,099 to 3,267 s each on 8 vCPUs (AMD EPYC 9755).", "a search for paths with PET-MAD, and its r²SCAN+rVV10 saddles in our DFT code, 2 runs (96 atoms): 1,077 to 1,938 s each on 16 vCPUs (AMD EPYC 9755, Intel Xeon 6975P-C).", "r²SCAN+rVV10 single points in our DFT code, with a search for lower electronic states and Bader charges (96 atoms): 2,203 s on 8 vCPUs (AMD EPYC 9755).", "the phases, bands and saddle relaxed again in r²SCAN, in our DFT code, with steps from PET-MAD (96 atoms): 3,032 s on 8 vCPUs (AMD EPYC 9755).", "tighter r²SCAN relaxations of the phases in our DFT code (96 atoms): 396 s on 8 vCPUs (AMD EPYC 9755).", "r²SCAN single points in our DFT code, with a search for lower electronic states (96 atoms): 929 s on 8 vCPUs (Intel Xeon 6975P-C).", "the phases, bands and saddle relaxed again in PBEsol, in our DFT code, with steps from PET-MAD (96 atoms): 1,879 s on 8 vCPUs (AMD EPYC 9755).", "tighter PBEsol relaxations of the phases in our DFT code (96 atoms): 343 s on 8 vCPUs (AMD EPYC 9755).", "PBEsol single points in our DFT code, with a search for lower electronic states (96 atoms): 242 s on 8 vCPUs (AMD EPYC 9755).", "the phases, bands and saddle relaxed again in LDA, in our DFT code, with steps from PET-MAD (96 atoms): 3,988 s on 8 vCPUs (AMD EPYC 9755).", "tighter LDA relaxations of the phases in our DFT code (96 atoms): 231 s on 8 vCPUs (AMD EPYC 9755).", "LDA single points in our DFT code, with a search for lower electronic states (96 atoms): 212 s on 8 vCPUs (AMD EPYC 9755).", "HSE06 single points in our DFT code, with a search for lower electronic states, 3 runs (96 atoms): 68 to 128 s each on one H100.", "r²SCAN+rVV10 single points in our DFT code, with a search for lower electronic states and Berry phases (96 atoms): 2,951 s on 8 vCPUs (AMD EPYC 9755).", "r²SCAN single points in our DFT code, with a search for lower electronic states and Berry phases (96 atoms): 2,161 s on 8 vCPUs (AMD EPYC 9755).", "PBEsol single points in our DFT code, with a search for lower electronic states and Berry phases (96 atoms): 831 s on 8 vCPUs (AMD EPYC 9755).", "LDA single points in our DFT code, with a search for lower electronic states and Berry phases (96 atoms): 988 s on 8 vCPUs (AMD EPYC 9755).", "r²SCAN+rVV10 single points in our DFT code, with a search for lower electronic states (96 atoms): 261 s on 8 vCPUs (AMD EPYC 9755)."]}